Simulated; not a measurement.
{"formula": "Pd3ZnIn3", "space_group": "R-3m", "property": "electric field gradients and quadrupole couplings", "method": {"name": "r²SCAN", "program": "our DFT code", "known_error": "In our tests on 74 crystals, 83 quadrupole couplings of various elements lay typically 10% from the measured ones, and within 25% four times in five, though small ones can be far off."}, "notes": ["The gradients are for atoms at rest. Vzz is the tensor's principal value of largest size. A coupling is the size of eQVzz/h, for the isotope's tabulated quadrupole moment Q (Stone, IAEA, INDC(NDS)-0833, 2021).", "Spin–orbit coupling is left out, which can move the gradients at and beside In. In our tests it moved some heavy elements' by next to nothing, and Bi's in Bi₂Se₃ by over half.", "The gradient at Pd is what is left of large parts that cancel. In our repeats of gradients over 0.3 × 10²¹ V/m² that passed our other checks, our DFT code's and VASP's sizes differed by over a quarter at 3 of 36 sites of Pd and 12 of 55 of Pt."], "caution": "Some of these results are doubtful; see the notes after them.", "structure": {"cell": {"a": 8.958, "c": 5.578}, "sites": [["Pd", "9d", 0.5, 0, 0.5], ["Zn", "3a", 0, 0, 0], ["In", "9e", 0.5, 0, 0]], "relaxed_in": "r²SCAN", "starting_structure": "a calculated one from the Alexandria database"}, "values": {"sites": {"Pd": {"Vzz_1e21_V_per_m2": 2.13, "asymmetry": 0.38, "isotope": "105Pd", "quadrupole_coupling_size_MHz": 34.1, "highest_NQR_line_MHz": 9.95}, "Zn": {"Vzz_1e21_V_per_m2": 4.93, "asymmetry": 0.0, "isotope": "67Zn", "quadrupole_coupling_size_MHz": 14.6, "highest_NQR_line_MHz": 4.37}, "In": {"Vzz_1e21_V_per_m2": 13.7, "asymmetry": 0.02, "Vzz_axis": "at 72° to its shortest bond (to Pd)", "isotope": "115In", "quadrupole_coupling_size_MHz": 256, "highest_NQR_line_MHz": 42.7}}}, "ground_state": {"method": "r²SCAN", "program": "our DFT code", "energy_above_hull_meV_per_atom": 105, "magnetic_order": "none"}, "notes_on_the_results": {"notes": ["Among the atoms of In, Vzz lies along 3 different directions.", "By Löwdin's projections, In's p orbital along the axis of Vzz holds 0.66 electrons, and the two across it 0.80 each on average. These counts move charge from anions to cations, so they compare only between sites with like neighbours, and to about 0.03 electron. In our tests an imbalance of under 0.2 electron followed the gradient poorly.", "At Pd and Zn, a coarser mesh of k-points may change the gradient by up to a quarter, or by 0.04 × 10²¹ V/m² where it is small."]}, "run_times": {"this_property": ["Our DFT code, r²SCAN single point with electric field gradients (7 atoms, 15×15×15 k-mesh): 22 s on 16 vCPUs (Intel Xeon).", "Our DFT code, r²SCAN single point with electric field gradients (7 atoms, 1,372 k-points): 36 s on 4 vCPUs (Intel Xeon).", "Our DFT code, r²SCAN single point (7 atoms, 9×9×9 k-mesh): 29 s on 4 vCPUs (Intel Xeon).", "Together these used 10 vCPU-minutes."]}}